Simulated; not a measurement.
{"what": "Modifying a surface, as before an etch: added S, on bare Si(100), with buckled dimers (p(2×2))", "coverage": "4 S atoms in the cell, which is 3.4 per nm², or 1/2 for each (1×1) cell of the unreconstructed face", "series": "The coverage changes, through 1, 2, 4, 8, 12 and 16 in the cell.", "method": "Plane-wave PAW DFT in our DFT code, with a smooth cutoff centred on 570 eV, a Γ-centred 3×3 mesh, a dipole correction, and Gaussian smearing of 0.02 eV, extrapolated to zero. Slabs and gases were relaxed in r²SCAN+rVV10. RPBE, rev-vdW-DF2 and HSE06 are single points on the r²SCAN+rVV10 structures and lattice, and of those only rev-vdW-DF2 has dispersion. The cell keeps the untreated lattice, so a modified layer can be strained. Energies have no zero-point, thermal or spin–orbit terms, and none is a barrier. Each slab's energy had a search for lower electronic states, spin-polarised ones included (a lighter one in HSE06). Each gas is the lowest of a few shapes, in each functional's own lowest spin, which needn't be the measured ground state.", "starting_surface": "H₁₆Si₅₆, over 118.2 Å². The slab was cut from the bulk crystal, with 7 atomic layers and an H-capped back. The lowest 2 layers and their H are held. The p(2×2) buckling stands in for the real face's closely related c(4×2).", "search": "Basin hopping with short anneals, on the learned potentials PET-MAD-XS and PET-MAD-S (1.6), which have no spin, tried 6,093 structures, with the added atoms on the surface, in its bonds and beneath it. The lowest structures on like materials and at a lower coverage (repeated at other sites) were also tried here, first on a learned potential. The surface's own atoms could move, but none was added or lost. A structure didn't count if a molecule had come off, if two like added atoms had bonded, if one lay among the held atoms, or if it stood over 6 Å above the starting top. DFT calculated 15 of them and relaxed 4, with PET-MAD-S choosing the optimiser's steps. The lowest in this cell needn't be the real surface's form, nor one that it can reach.", "known_errors": "This kind's check against measurements passed for structures, and missed for energies and levels. In r²SCAN+rVV10, 25 bond lengths of adatoms on metals, Si and Ge were off by a mean 1.3% (0.03 Å), and the commonest site was right in all 30 layers, though for I on Ni(100) the lowest structure was a rebuilt one, and not the measured overlayer. It overbound H, O, Cl and I on metals by a mean 12% of the bond to the free atom (0.41 eV in 14 cases, against a mark of 8%), and by 28% in the four with a halogen. On those 14, rev-vdW-DF2 erred by 12% and RPBE by 5%. They take the lowest calculated coverage, which can be below the measured one. In r²SCAN+rVV10, eight changes of a work function, ionisation energy or electron affinity were off by a mean 38% (0.51 eV, against a mark of 25%), and 11 of 12 measured signs were right. The largest error was 87% (2.6 eV), for O on diamond, where the search found a rebuilt layer that the real surface needn't have. No binding energy was checked on a semiconductor. Against nine measured enthalpies of reactions among main-group gases, the bare electronic energies were off by a mean 2% (0.16 eV) in r²SCAN+rVV10, 8% in RPBE, 5% in rev-vdW-DF2 and 2% in HSE06. Against four of tungsten's fluorides, which also lack spin–orbit coupling, r²SCAN+rVV10 overbound by a mean 7% (0.9 eV). Removal energies haven't been checked against measurements, and aren't etch rates. They can jump by several eV between coverages, with how well the hole heals. Of about 1,600 whose remaining atoms another calculation also reached, a fifth were over 10% lower with the rest in its lowest known form. RPBE's removal energies can be far below the others'. In one test each on Si, TiN and HfO₂, relaxing the slabs in RPBE at its own volume raised them by 1, 5 and 19% (up to 0.65 eV), which closed under a fifth of that difference. A second search, twice as hard and from another seed, ended over 0.05 eV a cell above or below the first in 3 of 78 plain overlayers, and in 33 of 76 rebuilt layers. Those 33 differed by a median 3% of the mean reaction energy (0.04 eV), and four by over 10%. On the same structures and one k-point, VASP differed from our DFT code by a mean 0.7% in both 173 reaction energies (0.01 eV) and 100 removal energies (0.03 eV). Lower structures can still have been missed. A rebuilt layer's shift of levels depends on the structure that its search ended in, which all the methods share. In 76 such layers a second search moved it by a mean 22% (0.24 eV) in r²SCAN+rVV10, and by up to 2 eV, with a change of sign. It moved 78 plain overlayers' shifts by a mean 4%, and seven of those by 0.05 to 0.5 eV.", "lowest_structure_in_r²SCAN+rVV10": "Back bonds broken in the cell: 2. Added atoms that lie beneath a neighbour: 0.", "reaction_energies_eV (negative is downhill)": [{"reaction": "1/2 S₂(g) → S(surface)", "mean_from_the_starting_surface": {"r²SCAN+rVV10": -2.47, "RPBE": -1.97, "rev-vdW-DF2": -2.34, "HSE06": -2.3}, "methods_on_its_sign": "they agree", "mean_from_2_to_4_in_the_cell": {"r²SCAN+rVV10": -2.39, "RPBE": -1.9, "rev-vdW-DF2": -2.35, "HSE06": -2.15}}, {"reaction": "S(g) → S(surface)", "mean_from_the_starting_surface": {"r²SCAN+rVV10": -4.89, "RPBE": -4.31, "rev-vdW-DF2": -4.81, "HSE06": -4.62}, "methods_on_its_sign": "they agree"}, {"reaction": "H₂S(g) → S(surface) + H₂(g)", "mean_from_the_starting_surface": {"r²SCAN+rVV10": -1.65, "RPBE": -1.2, "rev-vdW-DF2": -1.58, "HSE06": -1.35}, "methods_on_its_sign": "they agree"}], "taking_off_an_atom": {"about": "The energy to take one atom of the surface into the gas, alone or with ligands from within 5 Å. PET-MAD-S ranked up to 12 unlike atoms that have enough within that reach, mostly with only their own and the nearest others, and DFT relaxed what the easiest of those left behind. That had no further search, so each value is an upper bound on its reaction's energy in this cell. A lone atom was taken from a modified site. Bonds and moves are net changes, since a like atom can drop into the hole. Only these products were tried.", "from_this_surface": [{"leaves_as": "Si(g)", "its_unpaired_electrons_in_r²SCAN+rVV10": 2, "energy_eV": {"r²SCAN+rVV10": 6.0, "RPBE": 5.53, "rev-vdW-DF2": 5.96, "HSE06": 5.98}, "methods_on_the_sign": "they agree", "bonds_cut": {"Si–Si": 2, "Si–S": 2}, "net_bonds_gained_by_the_rest": {"Si–S": 1}, "atoms_tried": 2, "largest_move_of_the_rest_Å": 2.03, "doubts": ["Some of these results are doubtful; see the notes after them."], "notes_on_the_results": {"doubts": ["It has little or no gap in r²SCAN+rVV10, and the mesh was chosen for a slab with one."]}}, {"leaves_as": "SiS(g)", "its_unpaired_electrons_in_r²SCAN+rVV10": 0, "energy_eV": {"r²SCAN+rVV10": 4.2, "RPBE": 3.22, "rev-vdW-DF2": 3.92, "HSE06": 3.93}, "methods_on_the_sign": "they agree", "bonds_cut": {"Si–Si": 4, "Si–S": 2}, "net_bonds_gained_by_the_rest": {"Si–Si": 3}, "its_ligands": "It had none of its 1 ligand, and took 1 from other atoms.", "atoms_tried": 7, "largest_move_of_the_rest_Å": 1.35}], "from_the_starting_surface": [{"leaves_as": "Si(g)", "its_unpaired_electrons_in_r²SCAN+rVV10": 2, "energy_eV": {"r²SCAN+rVV10": 6.2, "RPBE": 5.56, "rev-vdW-DF2": 5.83, "HSE06": 6.2}, "methods_on_the_sign": "they agree", "bonds_cut": {"Si–Si": 3}, "atoms_tried": 4, "largest_move_of_the_rest_Å": 0.83}]}, "the_modified_layer": {"about": "All in r²SCAN+rVV10, as means over each group. For the surface's own atoms, two numbers are the values before and after the modification. Bonds are judged by distance. A back bond joins two of the starting surface's atoms, other than H and terminal groups, and counts as broken once it's 25% longer or another atom has gone into it. ICOHP (more negative for a stronger covalent bond, and not a bond energy) and the bond order ICOBI come from our DFT code's own, still provisional projection, and compare only between bonds of the same elements. Bader's charges are left out where their basins are in doubt. Löwdin's depend on the projection, and show only trends.", "added_atoms": [{"atoms": "4 S, bonded to 2 Si", "height_over_those_Å": 1.22, "Bader_charge_e": -1.22, "Löwdin_charge_e": -0.34, "S–Si": {"length_Å": 2.275, "range_Å": [2.24, 2.3], "ICOHP_eV": -5.6, "ICOBI": 0.88}}], "lowest_and_highest_added_atom_over_the_starting_top_Å": [1.01, 1.05], "mean_distance_to_the_nearest_like_added_atom_Å": {"S": 3.83}, "the_surface's_atoms": [{"atoms": "4 Si, bonded to 2 S of the added atoms", "rise_Å": 0.17, "Bader_charge_e": [-0.01, 1.03], "change_of_Löwdin_charge_e": 0.45, "back_bonds_an_atom": {"before": 3.0, "kept": 2.0, "broken": 1.0}, "kept_back_bonds": {"to": "Si", "length_Å": [2.359, 2.339], "ICOHP_eV": [-5.46, -5.57], "ICOBI": [0.93, 0.885]}}], "broken_back_bonds_in_the_cell": 2}, "levels_eV": {"about": "The edges are the highest filled and lowest empty levels on the mesh, from the vacuum over the top face. The whole slab's are often states of its untreated back, so the upper half's take only levels with a third or more of their weight above about the starting slab's middle, and can jump by 1 eV or more as a level crosses that share. They are a thin slab's, which may be surface states, and aren't the bulk's ionisation energy or electron affinity.", "edges": {"r²SCAN+rVV10": {"before": {"whole_slab": [-5.34, -4.99], "upper_half": [-5.34, -4.99]}, "after": {"whole_slab": [-5.98, -5.23], "upper_half": [-5.98, -5.23]}}, "HSE06": {"before": {"whole_slab": [-5.5, -4.79], "upper_half": [-5.5, -4.79]}, "after": {"whole_slab": [-6.16, -5.06], "upper_half": [-6.16, -5.06]}}}, "rise_of_the_vacuum_level_over_the_held_atoms'_potential": {"r²SCAN+rVV10": 0.53, "RPBE": 0.54, "rev-vdW-DF2": 0.57, "HSE06": 0.56}}, "other_structures": {"others_that_r²SCAN+rVV10_relaxed_to_within_0.01_to_0.2_eV_a_cell": 1, "some_with_other_sites_or_bonds (which needn't be the next lowest)": [{"r²SCAN+rVV10_energy_above_this_one_eV_a_cell": 0.06, "added_atoms": "4 S bonded to 2 Si. Broken bonds of the surface's own: 0."}]}, "structure": {"about": "Relaxed in r²SCAN+rVV10, in Cartesian Å, and without its 48 deepest atoms.", "cell": [[10.872, 0.0, 0.0], [0.0, 10.872, 0.0], [0.0, 0.0, 29.0]], "added": ["S 6.82 6.77 12.27", "S 1.38 1.34 12.27", "S 4.11 9.48 12.23", "S 9.54 4.05 12.23"], "others": ["Si 5.03 3.13 11.15", "Si 10.46 8.56 11.15", "Si 5.48 8.11 11.07", "Si 0.05 2.67 11.07", "Si 8.17 5.42 11.00", "Si 2.73 10.86 11.00", "Si 8.90 10.12 10.53", "Si 3.46 4.69 10.53", "Si 4.08 1.45 9.76", "Si 9.52 6.88 9.76", "Si 6.71 4.07 9.76", "Si 1.27 9.51 9.76", "Si 6.82 9.46 9.71", "Si 9.56 1.33 9.71", "Si 4.13 6.77 9.71", "Si 1.39 4.03 9.71", "Si 0.02 5.48 8.44", "Si 5.46 0.05 8.44", "Si 8.11 2.69 8.44", "Si 2.67 8.13 8.44", "Si 0.07 0.02 8.29", "Si 8.13 8.09 8.29", "Si 2.70 2.65 8.29", "Si 5.50 5.46 8.29"]}, "run_times": ["r²SCAN+rVV10 relaxation of the starting surface in our DFT code, with other functionals' single points (72 atoms): 426 s on 16 vCPUs (AMD EPYC).", "r²SCAN+rVV10 relaxations of a gas in our DFT code, with other functionals' single points, 6 runs (1 to 3 atoms): 29 to 671 s each on 8 vCPUs (AMD EPYC).", "relaxations with the treatment undone, on the learned potential PET-MAD-S (1.6): 48 s on 16 vCPUs (Intel Xeon).", "r²SCAN+rVV10 relaxations of the surfaces that products leave behind, in our DFT code, with other functionals' single points, 2 runs (71 to 74 atoms): 1,084 to 3,451 s each on 16 vCPUs (AMD EPYC).", "HSE06 single points in our DFT code, from r²SCAN+rVV10's states (71 atoms): 52 s on one H200.", "basin hopping on the learned potentials PET-MAD-XS and PET-MAD-S (1.6), 2 runs (76 atoms): 649 to 788 s each on 16 vCPUs (AMD EPYC, Intel Xeon).", "r²SCAN+rVV10 relaxations of a coverage's candidates in our DFT code, with other functionals' single points (76 atoms): 1,267 s on 16 vCPUs (AMD EPYC).", "relaxations with a learned potential, and not DFT, 2 runs (76 atoms): 1 s each on one shared H100.", "HSE06 single points in our DFT code, from r²SCAN+rVV10's states (74 atoms): 79 s on one H100."]}